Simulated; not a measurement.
{"formula": "Li6TeO6", "space_group": "R-3", "property": "band gap under pressure", "method": {"name": "r²SCAN, from cells of slightly less and more volume with the shape and atoms relaxed, at 0 K", "program": "dft", "known_error": "In our tests of r²SCAN on nine mostly stiff crystals without moments, the gap's dE/d ln V was on average 1.0 eV from the measured one and its dE/dP 7 meV per GPa, though a soft crystal's error per GPa can be many times that."}, "notes": ["The slopes leave out spin–orbit coupling, which can change them.", "The remaining notes are on the crystal's structure and ground state.", "The gap in r²SCAN is typically 20 to 30% too narrow, by our tests."], "caution": "Some of these results are doubtful; see the notes after them.", "values": {"gap_slope_with_pressure_meV_per_GPa": null, "gap_slope_with_log_volume_eV": null, "least_direct_gap_slope_with_log_volume_eV": -7.31, "hydrostatic_bulk_modulus_GPa": 50.7}, "structure": {"cell": {"a": 7.889, "c": 6.96}, "sites": [["Li", "18f", 0.0272, 0.2685, 0.6731], ["Te", "3a", 0, 0, 0], ["O", "18f", 0.0642, 0.225, 0.1592]], "relaxed_in": "r²SCAN", "starting_structure": "a measured one from the Crystallography Open Database"}, "ground_state": {"method": "r²SCAN", "program": "dft", "energy_above_hull_meV_per_atom": 0, "band_gap_eV": 3.9, "band_gap_with_spin_orbit_eV": 3.9, "magnetic_order": "none"}, "notes_on_the_results": {"notes": ["With 2% less and more volume (steps of 0.02 in ln V), and the shape and atoms relaxed, the pressure changes by +1.19 and −0.84 GPa, which is a bulk modulus of 50.7 GPa. Each 1% of volume changes a by 0.28% and c by 0.44%.", "The r²SCAN gap changes by +66 meV when squeezed and by −54 meV when stretched. Those make no single slope. The squeezed side alone gives a dE/d ln V of −3.28 eV and the stretched side −2.68, and neither counts as a result.", "The least direct gap changes by +143 meV when squeezed and by −149 meV when stretched, so its dE/d ln V is −7.31 eV and its dE/dP is 144.2 meV per GPa.", "The remaining notes are on the crystal's structure and ground state.", "Learned potentials relaxed some other structures of this formula and put them higher, and DFT didn't calculate them, so one may still be lower."]}, "run_times": {"this_property": ["r²SCAN relaxation in a fixed cell, 5 runs (13 atoms, 325 k-points): from 7 s (2 steps) to 12 s (5 steps) on 16 vCPUs (AMD EPYC), summing to 50 s.", "r²SCAN single point with band energies, 3 runs (13 atoms, 100 k-points, bands at 34 k-points): 8 s each on 4 vCPUs (AMD EPYC), summing to 24 s.", "Together these used 15 vCPU-minutes."]}}